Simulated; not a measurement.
{"property": "adsorption energy", "adsorbate": "CO", "adsorbate_name": "carbon monoxide", "adsorbate_formula": "CO", "surface": "bare WC(0001), ending in W", "series": ["Adsorption of CO on the bare close-packed faces of TiN, TaN and WC, changing the compound"], "definition": "The energy of the slab with one adsorbate, less those of the relaxed clean slab and the free adsorbate, so that a negative one means binding. It has no zero-point, thermal or spin–orbit term.", "method": "Plane-wave PAW DFT, with a dipole correction and Gaussian smearing of 0.2 eV, extrapolated to none. r²SCAN+rVV10 relaxed the slabs at a cutoff of 570 eV with a shifted 2×2 mesh, and their energies are single points with a Γ-centred 3×3 mesh. rev-vdW-DF2, vdW-DF2 and RPBE each relaxed the lowest structure and its references again, with no search of its own (so a looser form may be lower in it) and with the slab scaled to its own lattice, at 510 eV (570 for vdW-DF2). The free adsorbate is in a box, at Γ with 0.01 eV of smearing. The DFT code's cutoffs are the middle of a smooth edge, and its single points have its search for lower electronic states. The slab's runs have no spin.", "slab": "The slab was cut from the bulk crystal, with 7 atomic layers, and W outermost on both sides. The lowest 3 are held at the bulk's places. Its cell has 48 W and 36 C, and one adsorbate on one side, which is 1.14 per nm².", "search": "The learned potential PET-MAD with D3 and another learned potential proposed poses from 208 starts and 24 further moves. DFT took a few steps in 10 trials, and went on to relax 4. The search was for the whole molecule, and didn't look for its reactions, whose products may lie much lower. Starts were put in contact, so a barrier may lie between the gas and a structure here.", "known_errors": "Against 5 measured energies of small molecules on RuO₂, IrO₂ and TiN, r²SCAN+rVV10 failed our check. It missed them by 0.47 eV on average (41% of their mean), mostly binding too strongly. The other methods' errors in the energies were 31% in rev-vdW-DF2, 17% in vdW-DF2 and 36% in RPBE. Against the RPA on its own structures, on Cu, Ru, Mo and TiN, r²SCAN+rVV10 bound molecules more strongly by 0.42 eV on average (44%, in 38 cases), and atoms and radicals by 0.45 eV (12%, in 17). rev-vdW-DF2 did so by 21% and 13%. In 70 random cases, two searches that were at least as thorough as this one differed by over 0.05 eV in five (by up to 1.2 eV, or about 50%), and in a sixth only one of them found a minimum with the molecule whole. So a lower structure is missed in a few per cent or more. In 25 cases, 1.3 to 2 times the area moved the energy by 0.02 eV on average (1%), and 0.19 at most. On ten metallic faces two more held layers moved CO's and O's energies by 0.06 eV on average (2%), and by 0.13 at most.", "adsorption_energy_eV": {"r²SCAN+rVV10": -2.0, "rev-vdW-DF2": -1.86, "vdW-DF2": -1.05, "RPBE": -1.2}, "agreement": "The 4 functionals agree on the sign. They span 0.95 eV, or 48% of r²SCAN+rVV10's value.", "log10_of_the_desorption_rate_per_s": {"about": "Only an estimate, which takes the binding energy for the barrier. Its prefactor of 1e15 per second is assumed, and could be off by two or three powers of ten. Each 0.1 eV of error in the energy is about another, and r²SCAN+rVV10 mostly binds too strongly, so the true rate is probably higher, and may lie outside the range. A reaction may come first.", "150 °C": {"r²SCAN+rVV10": -9, "range_over_the_functionals": [-9, 2]}, "300 °C": {"r²SCAN+rVV10": -3, "range_over_the_functionals": [-3, 6]}}, "in_r²SCAN+rVV10": {"geometry": {"about": "A bond here is a distance within 0.4 Å of the sum of two covalent radii, or 0.3 Å with H.", "binding": "Its C is bonded to 3 W of the surface; its O is bonded to 2 W of the surface.", "bonds_to_the_surface": {"adsorbate C to surface W (which had 3 C among its neighbours)": {"ang": [1.97, 2.35, 2.36], "bond_index_ICOBI": [0.98, 0.32, 0.32]}, "adsorbate O to surface W (which had 3 C among its neighbours)": {"ang": [2.33, 2.33], "bond_index_ICOBI": [0.25, 0.25]}}, "height_of_its_lowest_C_over_the_outermost_W_ang": 1.43, "its_most_changed_bonds_free_and_adsorbed_ang": {"C–O": [[1.126, 1.276]]}, "largest_move_in_the_slab_but_for_H_ang": {"W": 0.06}, "shortest_distance_to_its_periodic_images_ang": 8.87}, "parts_of_the_energy_eV": {"straining_the_slab": 0.11, "straining_the_adsorbate": 0.98, "joining_the_two_in_those_shapes": -3.09}, "rVV10's_term_within_the_whole_eV": -0.22, "bader_charges_e": {"net_on_the_adsorbate's_atoms": -1.16, "at_its_closest_bonds_before_and_after": {"adsorbate C": [1.21, 0.03], "adsorbate O": [-1.21, -1.19], "surface W (which had 3 C among its neighbours)": [0.72, 1.01]}}, "dipole_of_the_free_adsorbate_debye": 0.18, "work_function_clean_and_covered_eV": [5.17, 4.98], "d_band_centre_of_the_clean_site_from_the_fermi_level_eV": {"W": 0.42}, "vibrations": {"about": "Harmonic and unscaled. The slab is fixed. Modes against the surface are rough, and those under 100 cm⁻¹ aren't listed.", "free_per_cm": [2196], "adsorbed_per_cm": [1360, 542, 370, 349, 219, 186], "change_of_zero_point_energy_on_adsorption_eV": 0.05}, "other_relaxed_structures": [{"binding": "Its C is bonded to 1 W of the surface.", "closest_bonds": ["adsorbate C to surface W (which had 3 C among its neighbours), 2.05 Å"], "energy_from_the_same_zero_eV": -1.98}, {"binding": "Its C is bonded to 3 W of the surface; its O is bonded to 2 W of the surface.", "closest_bonds": ["adsorbate C to surface W (which had 3 C among its neighbours), 1.97 Å", "adsorbate C to surface W (which had 3 C among its neighbours), 2.34 Å"], "energy_from_the_same_zero_eV": -1.97}, {"binding": "Its C is bonded to 2 W of the surface; its O is bonded to 1 W of the surface.", "closest_bonds": ["adsorbate C to surface W (which had 3 C among its neighbours), 2.00 Å", "adsorbate C to surface W (which had 3 C among its neighbours), 2.28 Å"], "energy_from_the_same_zero_eV": -1.94}], "structure": {"about": "In Å, from the slab's nearest atom, with z along the outward normal.", "cell_ang": [[10.071, 0.0, 0.0], [-5.035, 8.721, 0.0], [0.0, 0.0, 25.0]], "adsorbate": ["C 1.40 0.01 1.38", "O 2.62 0.00 1.78"], "nearest_atoms_of_the_slab": ["W 0.00 0.00 0.00", "W 2.57 -1.48 -0.03", "W 2.57 1.48 -0.03", "C 1.72 0.00 -1.40", "W 5.08 0.00 -0.05", "W 0.02 2.92 -0.06", "W 0.02 -2.91 -0.06", "C -0.82 1.46 -1.41", "C 4.24 -1.46 -1.40", "C 4.24 1.46 -1.41", "C -0.82 -1.46 -1.41"]}}, "as_the_other_functionals_relaxed_it": {"rev-vdW-DF2": {"lattice_longer_by_percent": 0.3, "bond_from_its_C_to_W_ang": 1.98}, "vdW-DF2": {"lattice_longer_by_percent": 2.4, "bond_from_its_C_to_W_ang": 2.01}, "RPBE": {"lattice_longer_by_percent": 0.9, "bond_from_its_C_to_W_ang": 1.99}}, "orbital_levels_from_the_vacuum_eV": {"about": "An empty level within 1.2 eV of the vacuum is left out.", "r²SCAN+rVV10": {"free_adsorbate": {"highest_filled": -9.43, "lowest_empty": -1.61}}}, "runs_below": "They are those on the slab with its adsorbate, and any that ran out of memory. The references' had like inputs, and are left out with their warnings. The first steps were stopped after six on purpose, which the DFT code can call a failure.", "run_times": ["relaxations with a learned potential, and not DFT (86 atoms): 8 s on one shared H100.", "search for poses with the learned potential PET-MAD-S 1.6.0 and D3 (86 atoms): 780 s on 16 vCPUs (AMD EPYC).", "r²SCAN+rVV10 first steps from several poses in the DFT code, 3 runs (86 atoms): 259 to 888 s each on 8 vCPUs (AMD EPYC, Intel Xeon).", "r²SCAN+rVV10 relaxation (86 atoms): 86 s on 8 vCPUs (AMD EPYC).", "r²SCAN+rVV10 forces at displaced structures, for vibrations, in the DFT code (86 atoms): 899 s on 8 vCPUs (Intel Xeon).", "r²SCAN+rVV10 single point, 4 runs (86 atoms): 232 to 504 s each on 8 vCPUs (AMD EPYC, Intel Xeon).", "rev-vdW-DF2 relaxation (86 atoms): 118 s on 8 vCPUs (Intel Xeon).", "rev-vdW-DF2 single point (86 atoms): 442 s on 8 vCPUs (Intel Xeon).", "vdW-DF2 relaxation (86 atoms): 182 s on 8 vCPUs (Intel Xeon).", "vdW-DF2 single point (86 atoms): 82 s on 8 vCPUs (AMD EPYC).", "RPBE relaxation (86 atoms): 157 s on 8 vCPUs (Intel Xeon).", "RPBE single point (86 atoms): 104 s on 8 vCPUs (Intel Xeon)."]}